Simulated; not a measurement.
{"material": "amorphous SiO₂/largely crystalline HfO₂ with an oxide layer of 75% Dy and 25% Lu", "family": "dipole layers between amorphous silica and largely crystalline hafnia", "design": {"dopant": "Dy", "codopant": "Lu", "share": 25}, "added_cations_1e14_per_cm2": {"Dy": 5.44, "Lu": 1.81}, "method": "Learned potentials made this structure. NEP89 quenched the two films, and PET-MAD relaxed them, and then, with every mass set to 25 u, melted the middle of the stack at 5000 K, held it at 3200 K for 4.5 ps, cooled it to 1400 K in 9 ps and then to 100 K, and relaxed it. r²SCAN in our DFT code at 500 eV (PAW, Γ point, dipole correction) then relaxed it for up to 12 steps, towards 0.12 eV/Å. Atoms tagged 0 stayed where the potentials put them, and those tagged 2 moved as one body. The undoped stacks' and crystalline oxides' values were calculated beforehand in our DFT code, with the same PAW files. A threshold shift is the vacuum step of a blank, which is the same stack with a layer of HfO₂, less this stack's. The learned potential is poor for open 4f shells, so it melted Y in place of Dy, and only the DFT relaxation tells the two apart. There Dy is trivalent, with its 4f electrons held in the core, so their levels are left out of the gap.", "check_against_measurements": "This method missed its check: for six elements, differences between mean shifts were 0.32 V off, where 0.25 was allowed and predicting no change gives 0.44. That supports a large change's direction, and not its size. The other quantities are unchecked. Measured with Dy alone, in other stacks: about −0.25 V from a 1 nm cap, of which an unknown share reached the interface (Van Elshocht et al., Journal of Vacuum Science and Technology B 27, 209, 2009). No measured shift was compared for Lu.", "limits": "There is no silicon channel, gate metal or fixed charge, and the layer was put at the interface by hand. The potentials have no explicit long-range electrostatics. PET-MAD's energies favour large dipoles more than r²SCAN's do, so it probably exaggerates differences between layers. The slab's free faces can set its gap. The melt's height is fixed by an assumed volume for each oxide, which the added thickness mostly repeats.", "note": "This is one small glass. Its step scatters from glass to glass by 0.6 to 1.2 V, depending on the layer, so only the mean of many is a prediction. A state's shares are as our DFT code divides it among the atoms, and another division would give other shares.", "caution": "Some of these results are doubtful; see the notes after them.", "zero_of_the_shifts": "The blank only adds HfO₂ to HfO₂, which should shift nothing, yet its vacuum step lies 0.26 ± 0.05 V from that of the stack with no layer, for an unknown cause. So the zero of these shifts is unsure by about that much, and those from the blank were mostly more negative than the measured ones.", "threshold_shift_of_all_cells_V": {"mean": -0.38, "standard_error": 0.07, "cells": 128, "mean_from_the_stack_with_no_layer": -0.116}, "r2SCAN": {"vacuum_step_hafnia_less_silica_eV": -0.231, "slab_gap_eV": 4.186, "highest_filled_state_shares": {"O": 0.95, "Si": 0.0, "Hf": 0.03, "Dy": 0.02, "Lu": 0.0}, "lowest_empty_state_shares": {"O": 0.45, "Si": 0.0, "Hf": 0.54, "Dy": 0.0, "Lu": 0.0}, "threshold_shift_V": -1.395, "largest_force_left_eV_per_angstrom": 0.616, "dopants": {"Dy": {"effective_coordination_number": 5.94, "oxygen_bond_angstrom": 2.292, "share_of_its_oxygens_on_Si": 0.56, "share_of_its_oxygens_on_Hf": 0.59}, "Lu": {"effective_coordination_number": 4.97, "oxygen_bond_angstrom": 2.176, "share_of_its_oxygens_on_Si": 0.4, "share_of_its_oxygens_on_Hf": 0.7}}, "Si_O_Si_bridges": 39, "oxygens_on_one_Si": 18, "O_O_bonds": 0}, "structure_from_the_learned_potentials": {"cell_angstrom": [10.5, 10.5, 29.0], "elements": "O Si O O O O O O O O O O O Si Si Si O O Si Si O O O O Si Si O Si Si O Si O Si O O O O Si O Si Si O O O Si O O O O O Si O O O O O O O Si O Si O Si O O Si Si Si Si O O O O Hf O O O Hf O O O Hf O O Hf O O Hf Hf O O Hf O O O O Hf O O O O Hf Hf O Hf O Hf Hf O Hf O O O Hf O O Hf O O Hf O O O Hf Hf O Hf O O O O Hf Hf O O Hf O O O O O Hf O O Dy O O O Lu O Dy O O O Dy Dy O Dy O Lu Dy O O O", "tags": "10011000111011110011001000001110011011000111110101101001111000011100110012112122211122112221111112212122222121121222112122112111221221122111222111111111111111111111", "positions_angstrom": [[8.808, 0.422, 11.24], [8.002, 7.991, 6.096], [7.133, 3.147, 7.467], [7.878, 6.674, 9.638], [1.193, 5.981, 10.784], [8.863, 3.274, 5.559], [6.727, 7.056, 5.709], [1.797, 2.548, 8.546], [9.437, 5.22, 12.019], [2.12, 6.614, 15.557], [2.826, 7.978, 9.793], [3.029, 1.208, 6.632], [0.33, 9.421, 12.005], [5.254, 9.073, 12.443], [5.429, 2.975, 16.197], [0.595, 6.222, 15.124], [7.755, 9.486, 5.434], [6.931, 1.698, 5.21], [4.928, 4.863, 11.48], [0.498, 10.206, 13.444], [6.109, 5.636, 7.842], [7.339, 0.576, 7.57], [9.919, 2.636, 10.445], [2.779, 5.827, 8.448], [5.842, 5.8, 6.255], [6.678, 1.872, 8.337], [9.803, 2.257, 8.015], [6.895, 0.259, 6.012], [4.216, 8.794, 9.536], [0.784, 6.056, 13.516], [0.55, 5.228, 12.126], [10.271, 7.116, 8.227], [10.006, 3.238, 6.696], [0.849, 1.212, 12.961], [4.743, 3.314, 11.395], [5.298, 10.439, 6.014], [6.146, 5.343, 10.445], [8.467, 2.015, 10.996], [10.113, 4.796, 7.142], [2.876, 5.554, 6.848], [8.895, 7.682, 8.886], [7.27, 2.036, 9.841], [7.922, 2.604, 12.394], [4.612, 9.479, 10.963], [10.048, 10.013, 10.712], [1.25, 3.77, 12.326], [8.03, 8.326, 7.681], [3.709, 5.797, 10.994], [1.516, 6.285, 6.263], [9.623, 10.127, 14.316], [1.591, 2.602, 13.455], [4.183, 9.732, 8.18], [5.799, 10.478, 13.111], [0.881, 2.665, 6.047], [4.234, 6.1, 6.124], [9.37, 8.729, 9.994], [10.11, 7.445, 15.554], [1.569, 9.537, 14.476], [2.566, 6.367, 9.987], [3.01, 3.944, 6.654], [10.464, 6.344, 6.803], [6.355, 4.455, 5.44], [4.367, 0.51, 7.217], [4.686, 4.408, 15.922], [0.466, 0.407, 9.673], [6.295, 6.382, 9.217], [2.219, 2.569, 6.966], [7.271, 3.165, 5.854], [0.338, 1.988, 9.225], [5.408, 7.698, 9.269], [9.401, 7.14, 5.797], [5.075, 1.674, 8.12], [9.724, 10.465, 18.407], [9.147, 10.191, 23.362], [3.363, 10.037, 19.35], [6.952, 4.924, 19.774], [5.647, 8.727, 21.969], [5.857, 6.615, 19.433], [2.147, 0.95, 21.782], [2.148, 3.475, 21.97], [7.397, 0.984, 23.738], [6.087, 8.605, 16.753], [9.534, 2.929, 18.352], [7.938, 5.241, 15.104], [7.396, 7.609, 22.258], [3.895, 6.235, 23.73], [2.144, 6.272, 18.832], [3.128, 8.438, 15.25], [2.147, 10.192, 23.363], [3.898, 9.043, 23.79], [9.145, 0.944, 21.779], [5.452, 10.154, 19.969], [7.464, 2.541, 20.091], [1.992, 3.796, 17.935], [2.026, 8.878, 17.327], [5.613, 8.617, 18.656], [3.352, 0.515, 17.536], [3.897, 0.985, 23.733], [2.147, 8.725, 21.971], [7.423, 10.258, 19.693], [5.648, 6.201, 21.777], [2.244, 4.454, 19.857], [3.897, 2.36, 22.263], [9.147, 3.47, 21.974], [5.647, 4.944, 23.359], [7.394, 3.794, 23.788], [3.895, 7.611, 22.26], [8.971, 4.19, 19.778], [7.396, 9.043, 23.785], [2.254, 8.235, 19.308], [5.24, 1.206, 18.812], [0.398, 3.792, 23.788], [8.848, 8.24, 17.641], [5.648, 10.193, 23.362], [9.148, 8.722, 21.97], [0.394, 6.233, 23.738], [8.995, 8.944, 19.525], [9.19, 1.982, 16.068], [9.15, 6.194, 21.778], [0.442, 2.841, 16.848], [2.141, 6.199, 21.78], [3.898, 3.794, 23.788], [3.77, 3.034, 20.2], [8.731, 6.37, 16.825], [0.396, 7.605, 22.264], [4.55, 5.076, 18.81], [5.648, 3.356, 19.405], [6.426, 3.115, 17.483], [0.398, 9.041, 23.79], [7.396, 6.236, 23.73], [4.184, 8.411, 13.5], [2.146, 4.943, 23.361], [7.396, 2.357, 22.264], [0.438, 3.9, 20.342], [7.485, 7.612, 20.199], [0.397, 2.357, 22.262], [5.647, 3.477, 21.968], [0.775, 3.024, 14.788], [4.316, 9.753, 16.252], [0.393, 8.223, 20.088], [5.65, 0.951, 21.781], [9.147, 4.942, 23.362], [0.395, 0.982, 23.734], [9.297, 5.636, 18.508], [8.661, 3.279, 14.471], [3.147, 2.33, 13.617], [4.238, 1.947, 16.467], [4.491, 7.212, 16.186], [7.548, 9.799, 14.29], [4.004, 7.541, 20.208], [7.612, 6.269, 12.018], [1.488, 1.098, 17.008], [6.71, 6.602, 17.403], [5.691, 5.351, 12.857], [5.159, 2.092, 13.075], [7.982, 1.319, 18.028], [7.148, 10.282, 16.311], [5.907, 5.95, 15.009], [10.459, 5.018, 16.046], [3.201, 5.454, 17.091], [10.494, 9.623, 16.554], [6.346, 2.691, 14.855], [7.0, 7.931, 15.03], [6.626, 8.19, 12.285]]}, "structure_after_r2SCAN": {"cell_angstrom": [10.5, 10.5, 29.0], "elements": "O Si O O O O O O O O O O O Si Si Si O O Si Si O O O O Si Si O Si Si O Si O Si O O O O Si O Si Si O O O Si O O O O O Si O O O O O O O Si O Si O Si O O Si Si Si Si O O O O Hf O O O Hf O O O Hf O O Hf O O Hf Hf O O Hf O O O O Hf O O O O Hf Hf O Hf O Hf Hf O Hf O O O Hf O O Hf O O Hf O O O Hf Hf O Hf O O O O Hf Hf O O Hf O O O O O Hf O O Dy O O O Lu O Dy O O O Dy Dy O Dy O Lu Dy O O O", "tags": "10011000111011110011001000001110011011000111110101101001111000011100110012112122211122112221111112212122222121121222112122112111221221122111222111111111111111111111", "positions_angstrom": [[8.807, 0.397, 11.137], [8.002, 7.991, 6.096], [7.133, 3.147, 7.467], [7.899, 6.645, 9.608], [1.057, 6.14, 10.536], [8.863, 3.274, 5.559], [6.727, 7.056, 5.709], [1.797, 2.548, 8.546], [9.499, 5.037, 12.054], [2.216, 7.01, 15.194], [2.826, 8.058, 9.731], [3.029, 1.208, 6.632], [0.451, 9.579, 11.893], [5.394, 9.258, 12.34], [5.721, 3.718, 15.82], [0.682, 6.682, 14.725], [7.755, 9.486, 5.434], [6.931, 1.698, 5.21], [4.851, 4.965, 11.411], [0.632, 10.581, 13.169], [6.109, 5.636, 7.842], [7.339, 0.576, 7.57], [9.945, 2.63, 10.423], [2.779, 5.827, 8.448], [5.842, 5.8, 6.255], [6.678, 1.872, 8.337], [9.803, 2.257, 8.015], [6.895, 0.259, 6.012], [4.245, 8.819, 9.522], [0.873, 6.421, 13.138], [0.597, 5.376, 11.923], [10.271, 7.116, 8.227], [10.006, 3.238, 6.696], [1.001, 1.515, 12.526], [4.664, 3.41, 11.276], [5.298, 10.439, 6.014], [6.101, 5.37, 10.399], [8.502, 1.996, 10.954], [10.113, 4.796, 7.142], [2.876, 5.554, 6.848], [8.895, 7.682, 8.886], [7.278, 2.066, 9.833], [8.02, 2.511, 12.404], [4.661, 9.574, 10.888], [10.068, 10.018, 10.617], [1.538, 4.05, 12.007], [8.03, 8.326, 7.681], [3.62, 5.908, 10.972], [1.516, 6.285, 6.263], [9.803, 10.661, 14.084], [1.674, 2.879, 13.152], [4.183, 9.732, 8.18], [5.94, 10.732, 12.834], [0.881, 2.665, 6.047], [4.234, 6.1, 6.124], [9.385, 8.686, 10.018], [10.281, 7.97, 15.118], [1.738, 10.049, 14.209], [2.522, 6.467, 9.921], [3.01, 3.944, 6.654], [10.464, 6.344, 6.803], [6.355, 4.455, 5.44], [4.367, 0.51, 7.217], [5.062, 5.163, 15.48], [0.443, 0.387, 9.539], [6.306, 6.407, 9.204], [2.219, 2.569, 6.966], [7.271, 3.165, 5.854], [0.352, 1.987, 9.205], [5.425, 7.725, 9.223], [9.401, 7.14, 5.797], [5.075, 1.674, 8.12], [9.9, 11.127, 18.077], [9.31, 10.871, 22.909], [3.538, 10.666, 18.855], [7.122, 5.613, 19.367], [5.81, 9.408, 21.516], [6.022, 7.28, 18.985], [2.31, 1.631, 21.329], [2.31, 4.156, 21.518], [7.56, 1.665, 23.285], [6.149, 9.372, 16.399], [9.729, 3.569, 17.983], [7.918, 6.02, 14.307], [7.559, 8.289, 21.806], [4.058, 6.916, 23.277], [2.34, 6.881, 18.383], [3.118, 8.959, 15.164], [2.31, 10.873, 22.911], [4.061, 9.723, 23.337], [9.308, 1.625, 21.326], [5.61, 10.829, 19.574], [7.645, 3.231, 19.675], [2.114, 4.383, 17.504], [2.05, 9.328, 16.933], [5.829, 9.289, 18.31], [3.574, 1.343, 17.174], [4.06, 1.665, 23.281], [2.31, 9.406, 21.518], [7.582, 10.907, 19.356], [5.81, 6.882, 21.324], [2.4, 5.111, 19.43], [4.06, 3.04, 21.81], [9.31, 4.151, 21.521], [5.81, 5.625, 22.906], [7.557, 4.475, 23.336], [4.058, 8.292, 21.808], [9.129, 4.904, 19.329], [7.559, 9.723, 23.332], [2.413, 8.833, 18.893], [5.433, 1.898, 18.416], [0.561, 4.472, 23.336], [9.06, 8.895, 17.225], [5.811, 10.874, 22.909], [9.311, 9.402, 21.518], [0.557, 6.913, 23.286], [9.157, 9.593, 19.139], [9.26, 2.507, 15.732], [9.313, 6.875, 21.325], [0.55, 3.391, 16.47], [2.304, 6.88, 21.327], [4.06, 4.475, 23.335], [3.922, 3.66, 19.75], [8.789, 7.086, 16.334], [0.559, 8.286, 21.811], [4.731, 5.706, 18.408], [5.823, 4.034, 19.016], [6.69, 3.839, 17.118], [0.56, 9.722, 23.337], [7.559, 6.916, 23.277], [4.366, 8.668, 13.475], [2.309, 5.624, 22.909], [7.559, 3.038, 21.811], [0.586, 4.664, 19.913], [7.665, 8.251, 19.755], [0.56, 3.037, 21.81], [5.81, 4.157, 21.515], [0.723, 3.398, 14.356], [4.355, 10.458, 15.924], [0.552, 8.825, 19.664], [5.812, 1.631, 21.329], [9.31, 5.623, 22.909], [0.558, 1.663, 23.281], [9.384, 6.276, 17.962], [8.849, 3.895, 14.117], [3.164, 2.546, 13.579], [4.437, 2.795, 16.139], [4.545, 7.845, 16.064], [7.722, 10.906, 14.168], [4.172, 8.189, 19.763], [7.65, 6.246, 12.033], [1.654, 1.692, 16.643], [6.849, 7.332, 16.928], [5.614, 5.433, 12.764], [5.147, 2.33, 13.007], [8.131, 1.979, 17.738], [7.172, 11.091, 16.178], [5.874, 6.936, 14.464], [10.398, 5.468, 15.531], [3.429, 5.952, 16.676], [10.635, 10.248, 16.235], [6.572, 3.119, 14.549], [7.149, 8.877, 14.724], [6.528, 8.097, 12.172]]}, "notes_on_the_results": {"known_limit": "Where our DFT code holds a lanthanide's 4f shell in the core, it uses pslibrary's PAW files with an added f projector. That projector was set by agreement with VASP, so a repeat in VASP isn't wholly independent. "}, "run_times": ["melt and quench of 2 cells with the learned potential PET-MAD, 64 runs (164 atoms): 1,991 to 6,834 s each on 4 vCPUs (AMD EPYC, Intel Xeon).", "r²SCAN relaxation in our DFT code, 128 runs (164 atoms): 151 to 884 s each on 16 vCPUs (AMD EPYC, Intel Xeon).", "HSE06 single point in our DFT code, 4 runs (164 atoms): 485 to 964 s each on 16 vCPUs (AMD EPYC, Intel Xeon)."]}